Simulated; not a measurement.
{"formula": "Co3Pt5", "space_group": "P4/mmm", "property": "phonon-limited electrical resistivity", "method": {"name": "Harmonic phonons and their coupling to each spin's electrons by linear response in PBEsol, without spin–orbit coupling, and then the Boltzmann equation with the spins held in the ground state's order, whose result our own script scales to the converged plasma energies", "program": "dft", "known_error": "It leaves out magnons and disorder of the spins, and in our tests it gave 0.24 to 0.79 times the measured resistivities of seven magnets that are ordered at 300 K, and Fe's current a polarisation of 21%, against 77% measured in a film (arXiv:2412.20531)."}, "notes": ["Its metals are perfectly ordered here, and a real alloy of them may not be. The resistivity is the ordered model's. Scattering by disorder is left out, and can far outweigh the phonons', so the disordered alloy's may be many times higher.", "The mesh of phonons stands for a supercell 13 Å wide.", "The resistivity that is given without an axis is the inverse of the conductivity's mean over directions, any mean free path is a mean too, and each plasma energy a root mean square.", "Magnons and disorder of the spins are left out. They add to the resistivity and mix the two spins' currents, the more so the nearer the ordering temperature is, which isn't calculated here. Spin–orbit coupling, which mixes the spins, is left out too, and may matter with Pt.", "A magnet's phonons are interpolated plainly, with no correction from the mesh for the Fermi surface, which can put λ a fifth or more off.", "These numbers are for spins that are held in order, which can itself make directions differ. If the real crystal orders only below 300 K, or not at all, then at 300 K its current isn't polarised, and any disordered moments may scatter more than the phonons do.", "It's in PBEsol since we don't run r²SCAN's linear response on magnets.", "The remaining notes are on the crystal's structure and ground state.", "r²SCAN can give a metal moments that are too large, or that the real one lacks, and can choose the wrong order."], "caution": "Some of these results are doubtful; see the notes after them.", "structure": {"cell": {"a": 2.704, "c": 15.154}, "sites": [["Co", "1a", 0, 0, 0], ["Co", "2h", 0.5, 0.5, 0.3775], ["Pt", "1b", 0, 0, 0.5], ["Pt", "2g", 0, 0, 0.2593], ["Pt", "2h", 0.5, 0.5, 0.1191]], "relaxed_in": "r²SCAN", "starting_structure": "a calculated one from the Alexandria database"}, "values": {"resistivity_300K_microohm_cm": 4.5, "resistivity_by_axis_300K_microohm_cm": {"a": 4.0, "c": 5.7}, "current_weighted_mean_free_path_300K_nm": 30, "currents_spin_polarisation_towards_the_majority_percent": 77, "largest_size_of_that_polarisation_along_any_direction_percent": 86, "carriers_by_spin": {"majority": {"plasma_energy_eV": 5.3, "states_at_fermi_level_per_eV_per_atom": 0.2, "electron_phonon_coupling_lambda": 0.14, "transport_electron_phonon_coupling": 0.13}, "minority": {"plasma_energy_eV": 4.0, "states_at_fermi_level_per_eV_per_atom": 0.65, "electron_phonon_coupling_lambda": 0.51, "transport_electron_phonon_coupling": 0.57}}}, "ground_state": {"method": "r²SCAN", "program": "dft", "energy_above_hull_meV_per_atom": 0, "magnetic_order": "ferromagnetic"}, "notes_on_the_results": {"notes": ["The values aren't for the structure given, but for the one to which it relaxes again in PBEsol, where its volume is 2.6% smaller. The moments within its atoms' spheres are 9% below the ground state's, and its net moment is 7.49 μB per formula unit, against the ground state's 8.01.", "The current is shared between the spins by Ziman's formula, as if only phonons scattered, and no collision flipped a spin. Its polarisation is then +77% in the mean over directions, and runs from +74% to +86% with the direction.", "Any mean free path isn't scaled to the converged plasma energies, and its convergence wasn't checked. With an eighth of the points on the mesh for the Fermi surface, the resistivity differs by up to 5%. For any spin that carries much of the current, the full mesh's density of states is within 3% of the converged one. The phonons' own mesh wasn't refined. The phonons were calculated directly at none of the wavevectors that would double the primitive cell, so an instability there could be missed."]}, "run_times": {"this_property": ["PBEsol single point, 2 runs (8 atoms, spin-polarised): 4 s (72 k-points) and 20 s (784 k-points) on 4 vCPUs (Intel Xeon).", "PBEsol relaxation (8 atoms, 392 k-points, spin-polarised, 6 steps): 20 s on 4 vCPUs (Intel Xeon).", "PBEsol relaxation (8 atoms, 784 k-points, spin-polarised, 6 steps): 14 s on 16 vCPUs (Intel Xeon).", "PBEsol DFPT electron–phonon coupling with its ground state and Boltzmann resistivity (8 atoms, 200 k-points, 25-point q-mesh, 5,400-point fine k- and q-mesh, spin-polarised): 33 min on 60 vCPUs (AMD EPYC).", "Together these used 33 vCPU-hours."]}}